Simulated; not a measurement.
{"formula": "Fe2Pd9Te", "space_group": "P4/mmm", "property": "band gap", "method": {"name": "HSE06, without phonons or spin–orbit coupling", "program": "dft", "known_error": "In our tests HSE06 left no gap in two magnets that are measured to have one of about 1 eV or more."}, "notes": ["The calculation keeps the crystal's symmetry, so it could miss a gap that needs orbitals or charges to order, or atoms to pair.", "Spin–orbit coupling, which is left out, can open a gap in a partly filled 4d or 5d shell.", "The remaining notes are on the crystal's structure and ground state.", "r²SCAN can give a metal moments that are too large, or that the real one lacks, and can choose the wrong order."], "caution": "The crystal's structure or ground state is in some doubt; see the notes after the results.", "structure": {"cell": {"a": 3.921, "c": 11.861}, "sites": [["Fe", "2g", 0, 0, 0.3405], ["Pd", "1c", 0.5, 0.5, 0], ["Pd", "2e", 0, 0.5, 0.5], ["Pd", "2h", 0.5, 0.5, 0.3406], ["Pd", "4i", 0, 0.5, 0.1823], ["Te", "1a", 0, 0, 0]], "relaxed_in": "r²SCAN", "starting_structure": "a calculated one from the Alexandria database"}, "values": {"band_gap_eV": 0.0}, "ground_state": {"method": "r²SCAN", "program": "dft", "energy_above_hull_meV_per_atom": 47, "band_gap_eV": 0.0, "band_gap_with_spin_orbit_eV": 0.0, "magnetic_order": "antiferromagnetic", "kind_of_order_is_decided_in_this_method": false}, "notes_on_the_results": {"notes": ["The remaining notes are on the crystal's structure and ground state.", "The magnetic order is undecided, since the lowest states are too close to rank with confidence."]}, "run_times": {"this_property": ["HSE06 single point with band energies, 2 runs (24 atoms, 50 k-points, bands at 14 k-points, spin-polarised): 2.2 to 2.7 min each on 32 vCPUs (AMD EPYC).", "PBEsol+U single point (24 atoms, 16 k-points, spin-polarised): 55 s on 4 vCPUs (Intel Xeon).", "PBEsol+U search for the lowest filling of the orbitals (24 atoms, 16 k-points, spin-polarised, light settings): 6.3 min on 16 vCPUs (AMD EPYC).", "PBEsol+U single point, 3 runs (24 atoms, 16 k-points, spin-polarised): 41 to 47 s each on 4 vCPUs (Intel Xeon), summing to 2.1 min.", "Together these used 4.6 vCPU-hours."]}}